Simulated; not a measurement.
{"formula": "Bi2O3", "space_group": "P-42_1c", "property": "second-order optical susceptibility", "method": {"name": "r²SCAN perturbation theory to third order, for the electrons at low frequency with the ions held", "program": "The DFT code, with our own scripts for the figures over directions", "known_error": "In our tests on 17 crystals with gaps over 1.5 eV in r²SCAN, a main entry was typically 15% from the one measured with infrared light and at worst 3 times it, in NaNO₂, and small entries were far rougher."}, "notes": ["The response has local fields but no excitons, and keeps r²SCAN's own gap, which is about 2.1 eV on its k-mesh, though a mesh can miss the band edges.", "d is half of χ⁽²⁾, in Voigt's notation with x, y and z along a, b and c. Symmetry, and Kleinman's at low frequency, gives the entries that aren't listed, and all change sign in the inverted crystal.", "A powder's d is Kurtz and Perry's root mean square over orientations, which ignores phase matching. The largest d is a size, without its sign.", "The tests that give the known error had no compound of Bi.", "The values leave out spin–orbit coupling.", "The remaining notes are on the crystal's structure and ground state.", "A real form can lie above another if it is made at high pressure or temperature. DFT can also misrank two forms, as r²SCAN puts rutile above anatase, and hcp Co above bcc.", "With spin–orbit coupling a gap in r²SCAN is usually too narrow, so it needn't be nearer the real one than the gap without."], "values": {"powder_d_pm_per_V": 2.97, "largest_d_with_pump_and_harmonic_polarised_alike_pm_per_V": 4.06, "light_polarised_for_that_d": "at θ = 55° from z and φ = 45° from x", "d_pm_per_V": {"d14": -3.51}, "refractive_indices_for_light_polarised": {"across c": 2.381, "along c": 2.409}, "miller_ratio_pm_per_V": 0.028}, "measured": ["Measured on Bi2O3 (monoclinic, P21/c): refractive index 2.45 (at 589 nm, only one index listed).", "Measured on Bi2O3 (α, P21/c): refractive index 2.43 (at 589 nm).", "Measured on Bi2O3 (P21/c): refractive index 2.45 (at 589 nm).", "Measured on Bi2O3 (P21/c): refractive index 2.48 (at 580 nm)."], "structure": {"cell": {"a": 7.851, "c": 5.637}, "sites": [["Bi", "8e", 0.0271, 0.2586, 0.243], ["O", "4d", 0, 0.5, 0.4018], ["O", "8e", 0.1794, 0.2111, 0.5467]], "relaxed_in": "r²SCAN", "starting_structure": "a measured one from the Crystallography Open Database"}, "ground_state": {"method": "r²SCAN", "program": "dft", "energy_above_hull_meV_per_atom": 8, "magnetic_order": "none"}, "notes_on_the_results": {"notes": ["Miller's ratio is the powder's d over the cube of the mean linear susceptibility. The run bounds its own numerical error at 0.01 pm/V in an entry of d.", "The remaining notes are on the crystal's structure and ground state.", "The crystal lies 8 meV per atom above another structure of this formula, a measured one (COD 1526458) in space group P2_1/c.", "Without spin–orbit coupling, a wide gap in r²SCAN of an oxide of Bi is typically within about 10% of the measured edge of absorption."]}, "run_times": {"this_property": ["r²SCAN DFPT Raman tensors and χ⁽²⁾ with their ground state (20 atoms, 36 k-points, 80-point k-mesh for the density and further k-points of its own for the field's response): 2.1 min on 16 vCPUs (AMD EPYC)."]}}